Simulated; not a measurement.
{"material": "amorphous B₆₁Si₂₈Zr₁₁ oxide", "nominal_atomic_percent": {"B": 22.63, "O": 62.89, "Si": 10.39, "Zr": 4.08}, "how_its_cells_were_made": "The learned potential PET-MAD-S 1.6 cooled 6 melts of about 98 atoms (starting temperature 3700 to 4400 K) at 100 to 120 K/ps, with its pressure corrected to DFT's, to 45% of their starting temperature, and then to 300 K in a few ps. VASP, in r²SCAN+rVV10 without spin, then relaxed each glass's atoms and volume at 0 K. Springs kept the hot anions from pairing. So fast a quench leaves more disorder than a real glass has, and the composition may really crystallise or unmix.", "cell": "Number 1 of 6. One cell's values scatter about the glass's.", "atoms_in_the_cell": {"B": 22, "O": 61, "Si": 10, "Zr": 4}, "structure": {"method": "A learned potential's quench, last relaxed in r²SCAN+rVV10 by our DFT code.", "cubic_cell_side_angstrom": 10.999, "positions_angstrom": {"B": [[0.13, 7.74, 1.77], [3.9, 8.22, 4.74], [5.79, 3.52, 7.41], [7.61, 5.61, 0.79], [4.51, 0.32, 2.6], [3.94, 1.94, 6.85], [8.12, 8.44, 3.32], [1.37, 5.68, 1.69], [9.99, 0.02, 6.17], [5.69, 7.79, 3.06], [5.51, 0.33, 7.81], [4.89, 3.13, 0.86], [7.98, 0.14, 7.6], [5.36, 6.85, 0.92], [5.05, 6.31, 5.58], [9.15, 4.76, 2.51], [2.69, 10.01, 3.66], [6.47, 1.84, 2.2], [7.92, 3.69, 6.25], [3.58, 7.97, 10.39], [1.03, 1.46, 10.13], [1.06, 3.68, 0.15]], "O": [[9.47, 10.41, 10.5], [6.06, 4.64, 8.16], [6.69, 10.99, 7.21], [1.16, 2.33, 0.2], [3.29, 9.25, 9.83], [4.56, 3.0, 7.49], [2.08, 0.71, 9.77], [2.52, 4.88, 5.33], [8.96, 3.01, 5.7], [10.97, 6.75, 5.47], [5.1, 8.4, 4.12], [1.6, 10.19, 2.93], [8.85, 1.88, 0.11], [10.84, 1.34, 9.46], [4.32, 10.88, 1.32], [5.5, 1.21, 2.93], [4.44, 0.68, 6.99], [5.16, 5.38, 4.64], [5.92, 6.67, 6.55], [0.53, 9.0, 9.53], [2.53, 7.16, 10.02], [6.75, 3.02, 6.55], [9.55, 3.55, 2.06], [0.67, 4.31, 10.01], [9.24, 7.86, 10.29], [6.41, 6.16, 0.44], [6.18, 2.7, 1.19], [5.35, 0.26, 9.15], [10.26, 1.02, 2.21], [0.56, 3.12, 5.19], [1.46, 5.43, 7.78], [6.94, 8.09, 2.7], [2.76, 8.9, 4.54], [8.91, 10.48, 6.83], [9.95, 5.41, 3.42], [2.88, 3.08, 3.69], [1.41, 4.39, 1.26], [7.98, 5.35, 2.07], [2.79, 2.2, 6.18], [10.1, 5.91, 8.72], [0.47, 6.6, 1.14], [4.68, 7.67, 0.06], [7.77, 1.64, 2.54], [2.22, 6.07, 2.67], [10.55, 1.17, 6.64], [7.64, 6.74, 8.55], [8.32, 0.93, 8.68], [3.79, 10.82, 3.65], [8.05, 5.03, 6.52], [10.94, 7.86, 3.12], [10.87, 8.91, 1.08], [4.18, 2.44, 10.94], [8.5, 5.41, 10.76], [8.64, 7.57, 4.27], [10.62, 3.57, 7.66], [10.48, 10.44, 5.05], [2.03, 8.18, 7.53], [8.77, 9.51, 2.87], [3.83, 7.13, 5.59], [4.96, 6.92, 2.26], [4.44, 4.23, 1.53]], "Si": [[10.08, 6.85, 4.15], [9.11, 2.02, 1.72], [10.28, 9.05, 10.54], [2.18, 3.28, 5.13], [9.36, 0.93, 9.92], [10.45, 2.73, 6.29], [6.94, 5.8, 7.45], [0.22, 4.77, 8.55], [8.86, 6.46, 9.58], [1.97, 8.44, 9.09]], "Zr": [[3.92, 0.52, 10.49], [10.6, 10.31, 3.1], [1.77, 6.59, 6.27], [3.7, 4.84, 3.24]]}}, "density": {"method": "The volume that VASP's r²SCAN+rVV10 gave after the learned potential's quench.", "known_error": "It was 4% from the measured density (root mean square) in 45 oxide glasses and dense films.", "g_per_cm3": 2.32}, "thermal_conductivity": {"method": "Calculated by the harmonic theory of Allen and Feldman, in r²SCAN+rVV10 without spin, by our plane-wave PAW DFT code. That relaxed the cell's atoms again at its volume, to 0.003 eV/Å, and found its force constants by perturbation theory, at 500 eV and Γ. They were interpolated to 4×4×4 wavevectors, with the long-ranged forces of the Born charges. A mode's diffusivity sums its couplings to the others by the heat flux, and we gave that sum's delta function a Gaussian's standard deviation of 1.8 meV, which is four spacings of the lower half of the modes. The modes have Bose–Einstein statistics, and the structure is frozen at every temperature. Anharmonicity, the long free paths of sound waves, any electrons' heat and a film's interfaces are left out.", "known_error": "It usually reads low, and it failed its check on films. For about 55 bulk oxide glasses at room temperature, it gave a median 0.8 of the measured value, and 0.65 to 1.1 for eight in ten. About a quarter of those were measured as diffusivities, which we multiplied by our own heat capacities. For 19 oxide and nitride films the median was 0.8 too, but that range was 0.5 to 1.6, and it predicted the changes between one laboratory's films no better than assuming none. In–Zn and In–Ga–Zn oxides read 0.45 to 0.75, and no oxide of Hf or Zr could be checked. Other temperatures are nearly unchecked, and the cold values can be much lower still, as Si₃N₄'s was at 100 K.", "at_300_k_w_per_m_k": 0.56, "along_x_y_and_z_at_300_k_w_per_m_k": [0.659, 0.52, 0.503], "by_temperature_w_per_m_k": {"100 K": 0.314, "150 K": 0.404, "200 K": 0.469, "250 K": 0.519, "300 K": 0.56, "400 K": 0.624, "500 K": 0.672, "600 K": 0.706}}, "dielectric_response": {"method": "Perturbation theory in r²SCAN+rVV10 by our DFT code, on a shifted 2×2×2 mesh, with the ions' part from the harmonic modes at Γ. One soft mode can dominate that part in a cell.", "known_error": "These weren't themselves checked against measurements. In 356 oxide cells both constants were a median 2% above those of a method in VASP, whose static constant erred by about 25% against measured oxides. That one was 1.6 to 1.8 times too high for five of nine films with much La or Zr, and only 0.4 to 0.6 of the four highest measured constants, those of Nb₂O₅, SrTa₂O₆, LaLuO₃ and a bismuth borate.", "electronic_dielectric_constant": 2.34, "static_dielectric_constant": 4.37, "mean_born_charges_e": {"B": 2.28, "O": -1.65, "Si": 3.32, "Zr": 4.29}}, "run_times": ["r²SCAN+rVV10 relaxation, perturbation theory with a field and Allen–Feldman sums in our DFT code (97 atoms): 350 s on 16 vCPUs (AMD EPYC)."]}